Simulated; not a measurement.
{"title": "Selective deposition: binding and first reactions of HfCpCl₃ [trichloro(cyclopentadienyl)hafnium] on TiN(111), with a full layer of O in the places of the next N, and H on one O in three", "notation": "A star marks what is bound to the surface. Cp is cyclopentadienyl.", "series": [{"series": "Selective deposition: HfCpCl₃ [trichloro(cyclopentadienyl)hafnium] on each surface", "what_changes": "the surface"}, {"series": "Selective deposition: each precursor on TiN(111), with a full layer of O in the places of the next N, and H on one O in three", "what_changes": "the precursor"}], "method": {"slab": "The slab was cut from the bulk crystal, with 7 atomic layers, of which 4 are Ti. The lowest 3 are held at the bulk's places. A held layer of O covers its back. For this record DFT relaxed all but the 48 held atoms of the slab's 112 (Ti₄₈N₃₆H₄O₂₄), in a periodic cell of 10.35 by 10.35 Å at 120° (0.93 nm²) that is 30 Å high.", "dft": "Plane-wave PAW DFT, with a cutoff of 540 eV (around which the plane waves fade out), a 3×3 mesh of k-points shifted from Γ by 0.5 and 0.5 of a step, Gaussian smearing of 0.2 eV and a dipole correction. Each gas is one molecule in a box, at the same cutoff. Structures were converged on r²SCAN+rVV10's own forces, to 0.03 eV/Å unless a doubt says otherwise, by our optimiser, in which a learned potential only chooses the next point. Each energy is then a single point with a search for lower electronic states, magnetic ones included. The values in optB88-vdW, rev-vdW-DF2 and RPBE are such single points on r²SCAN+rVV10's structures, and not those methods' own minima or saddles. RPBE has no dispersion term, so can put a state that dispersion binds, as it does a large adsorbed molecule, far too high.", "search_for_poses": "Poses of the whole molecule were proposed by the learned potential PET-MAD-S 1.6.0 and another learned potential, from 240 starts and by brief heating. DFT relaxed 6 of the lowest. The bound state is the lowest that stayed whole, of those and of the reactions' own starts, and a lower one may exist.", "search_for_reactions": "The sorts of reaction were chosen by rule, from the molecule's groups and the face's sites. Each was searched with the potential PET-MAD (PET-MAD-S 1.6, learned from r²SCAN without spin), with D3(BJ) added, from many docked starts at a few sites of each kind and from the lowest poses, by climbing from half-made bonds and by driving them. DFT followed the likeliest paths of the likeliest sorts, going by their tops and by how firmly their products are held. A product is its own path's, and a lower one may lie at another site. A saddle has a negative curvature in DFT, and was followed down on both sides. No barrier was searched for between the gas, the bound state and a path's own start. A lower path, or another reaction altogether, may exist.", "warnings": "The optimiser's points go through the program's interface for dynamics, which can warn of a trajectory's energy whenever the search jumps to an unrelated structure. A real change of electronic state at a given structure shows against its single point, and is then listed as a doubt.", "states": "All of these are r²SCAN+rVV10's, unless a key names another method. An atom's number is its place in the cell, and a bonded neighbour is any atom within about 1.3 times the sum of the covalent radii, which at a saddle can be a mere contact. Energies count from the surface before the step, with any arriving gas far away. An imaginary wavenumber is from DFT's curvature along a direction that the optimiser's model gave, so its size is a lower limit. Where a molecule has no bound empty level, its LUMO is a state of its box. The dipole is the whole cell's, and is positive where its positive end is on top. Lists of vibrations hold the other atoms still, and so can give a smaller imaginary one. Positions are those of the molecule and the atoms that hold it, with the vacuum along +z."}, "known_errors": ["This method's transition states missed our check against measurements: r²SCAN+rVV10 put 18 of 19, mostly of small molecules on silicon and metals, lower against the gas than experiments do, and was off by 0.38 eV on average (76% of their mean size, or 3.7 decades in a rate at 250 °C), and rev-vdW-DF2 by 0.30 eV (59%). A second check judged r²SCAN+rVV10's mean errors by pass marks that we fixed beforehand. Its measurements are mostly of small molecules, and its desorptions mostly of weakly bound ones, near 200 K. The 55 free-energy barriers to desorption from metals were 22% off, mostly too high, which passes, but is no better than guessing one value for all (rev-vdW-DF2 was 30% off, mostly too low, and misses). Without Au and Ag r²SCAN+rVV10's error is 32%, which would miss. The 31 on bare oxides and graphite were 18% off, which passes (rev-vdW-DF2 was 29% off, and misses). The 20 prefactors of desorption were 1.5 decades off, mostly too high, which only just passes, but is no better than guessing one value for all. The 16 free-energy barriers to a first reaction on metals were 26% off, mostly too low, which misses (rev-vdW-DF2 was 26% off, mostly too low, and misses). The 14 free-energy barriers to a layer's decomposition on metals were 51% off, mostly too high, which misses, and is no better than guessing one value for all (rev-vdW-DF2 was 50% off, and misses). The worst was four times too high, in a perfect layer that left its fragments no free site, and 3 more layers gave no value. The 10 chances that a precursor reacts at a collision were 4.2 decades off, too high in 8, which misses, and is no better than guessing one value for all (rev-vdW-DF2 was 4.0 decades off, too high in 8, and misses). About half of those references are our estimates from the dose that saturates a face, whereas the calculation is for its best site. The 12 chances that H₂ or CH₄ reacts at a collision with a metal were 1.6 decades off, too high in 12, which passes (rev-vdW-DF2 was 1.0 decades off, too high in 10, and passes). The 43 full layers' densities were 27% off, which misses. On metals the outcome was right for 42 of 43 molecules that react on heating, and 18 of 27 that leave whole, which misses. Another 5 of its slowest cases hadn't ended. No rate was checked for a precursor of Mo, Ru or Hf, on a native oxide, or for any precursor on a layer.", "In r²SCAN+rVV10, 39 bound states moved by 0.02 eV on average (1% of the binding), and by 0.2 eV at most. The tops of 34 fastest reactions moved by 0.11 eV (11% of the barrier): four were lower by 0.1 to 0.5 eV, and three were higher, the worst by 0.8 and 1.2 eV. Once a slower reaction's top fell by 0.5 eV, which made it the fastest. Both searches share their potentials and their rules for sites, so they can miss the same path.", "Outside the rates, energies are electronic ones, extrapolated to no smearing, with no zero-point, thermal or entropy terms and no spin–orbit coupling. They hold for this slab and coverage, and the slab's size wasn't varied for this case.", "The face is one ideal slab, without steps, defects or impurities other than any that its description names, and it carries one such molecule in each cell.", "These are calculated steps on ideal slabs, and no forecast of whether or where a film grows, even where the methods agree. A rule that we built on such steps called 22 of 50 published cases of selective deposition rightly (44%), where always saying “no selectivity” gets 25.", "Our oxidised TiN ends in a closed, ordered layer, in which each O is bonded to three Ti, with no terminal OH or open Ti. In r²SCAN+rVV10 at 250 °C, eight inhibitors reacted 3 to 26 decades more slowly on it than on our amorphous TiO₂, so a real, disordered oxide on TiN may be far more reactive."], "doubts": ["The full, ordered layer is an idealised ending."], "binding": {"value": {"quantity": "adsorption energy, which is negative where it binds. With its sign turned it's the barrier to desorption, if none lies in the way of adsorption", "eV": {"r²SCAN+rVV10": -0.92, "optB88-vdW": -1.01, "rev-vdW-DF2": -0.82, "RPBE": 0.07}, "agreement": "The slab's 3 methods with dispersion agree on the sign, and span 0.19 eV, or 21% of r²SCAN+rVV10's value. RPBE, without dispersion, has the opposite sign to r²SCAN+rVV10."}, "relaxed_poses_above_the_lowest_in_r²SCAN+rVV10_eV": "0.00, 0.00, 0.00, 0.36, 0.39, 0.40. These are the relaxations' own energies, before any search for a lower magnetic state.", "held_by": "2 hydrogen bonds between its Cl and the face's H", "shortest_distances_Å": {"its Cl to the face's H": 2.24}, "states": {"the surface alone": {"bonded_neighbours_Å": {"H89": "O88 0.96", "H94": "O93 0.96"}, "bader_charges_e": {"H89": 0.61, "H94": 0.61}, "work_function_eV": 3.53, "dipole_e_Å": 1.23}, "the free molecule": {"bonded_neighbours_Å": {"Hf113": "Cl126 2.33, Cl124 2.33, Cl125 2.33, C114 2.47, C117 2.48, C116 2.48, C115 2.48, C118 2.48", "Cl125": "Hf113 2.33", "Cl126": "Hf113 2.33"}, "bader_charges_e": {"Hf113": 2.33, "Cl125": -0.63, "Cl126": -0.63}, "homo_lumo_gap_eV": {"r²SCAN+rVV10": 4.69}}, "the bound molecule": {"bonded_neighbours_Å": {"H89": "O88 0.97", "H94": "O93 0.97", "Hf113": "Cl124 2.33, Cl125 2.35, Cl126 2.35, C118 2.46, C117 2.46, C114 2.47, C116 2.47, C115 2.48", "Cl125": "Hf113 2.35", "Cl126": "Hf113 2.35"}, "bader_charges_e": {"H89": 0.62, "H94": 0.62, "Hf113": 2.34, "Cl125": -0.63, "Cl126": -0.63, "sum over the atoms from the gas": 0.04}, "work_function_eV": 3.59, "dipole_e_Å": 1.2}}, "vibrations": {"method": "r²SCAN+rVV10, harmonic, with imaginary wavenumbers written as negative", "moving_atoms": "C5H5Cl3Hf", "zero_point_energy_less_the_reactants_eV": 0.02, "wavenumbers_per_cm": [3243, 3221, 3218, 3197, 3187, 1464, 1464, 1387, 1384, 1290, 1143, 1097, 1085, 1045, 1034, 966, 937, 888, 860, 858, 843, 841, 631, 625, 368, 351, 346, 315, 296, 270, 138, 127, 126, 112, 102, 78, 61, 49, 41, 26, 13, 13]}, "positions_Å": "O88 5.17 11.94 15.36; H89 5.17 11.89 16.33; O93 2.59 7.47 15.37; H94 2.65 7.49 16.34; Hf113 3.29 10.12 19.31; C114 0.83 10.15 19.45; C115 1.29 11.23 20.25; C116 1.91 12.17 19.41; C117 1.84 11.68 18.07; C118 1.17 10.43 18.10; H119 0.34 9.26 19.81; H120 1.20 11.30 21.33; H121 2.39 13.08 19.72; H122 2.25 12.17 17.20; H123 0.97 9.79 17.25; Cl124 3.88 9.77 21.54; Cl125 3.40 7.94 18.42; Cl126 5.17 11.28 18.49"}, "reactions": [{"sort": "exchange of its Cl with the face's O–H", "equation": "O–H* + HfCpCl₃ → O–Hf(C₅H₅)Cl₂* + HCl", "reacting_bonds": {"where_the_path's_search_began": "at an OH bonded to three Ti, with that group's own hydrogen", "bonds_to_form": ["H94–Cl124", "Hf113–O93"], "bonds_to_break": ["O93–H94"], "bonds_free_to_break_or_stay": ["Hf113–Cl124"]}, "outcome": "Two saddles were found on the path. DFT relaxed another start at this site to a minimum with the by-product still adsorbed, and that gives the products on the surface. No way to it was joined.", "doubts": ["Some of these results are doubtful; see the notes after them."], "values": [{"quantity": "barrier, from the bound molecule to the highest saddle", "eV": {"r²SCAN+rVV10": 0.84, "optB88-vdW": 0.82, "rev-vdW-DF2": 0.87, "RPBE": 1.57}, "agreement": "The slab's 3 methods with dispersion span 0.05 eV, or 6% of r²SCAN+rVV10's value."}, {"quantity": "energy of the highest saddle, from the reactants apart", "eV": {"r²SCAN+rVV10": -0.09, "optB88-vdW": -0.19, "rev-vdW-DF2": 0.06, "RPBE": 1.63}, "agreement": "The slab's 3 methods with dispersion disagree on the sign, and span 0.25 eV, about a value near zero. RPBE, without dispersion, has the opposite sign to r²SCAN+rVV10."}, {"quantity": "reaction energy with all the products on the surface, from the reactants apart", "eV": {"r²SCAN+rVV10": -1.42, "optB88-vdW": -1.51, "rev-vdW-DF2": -1.26, "RPBE": 0.55}, "agreement": "The slab's 3 methods with dispersion agree on the sign, and span 0.25 eV, or 18% of r²SCAN+rVV10's value. RPBE, without dispersion, has the opposite sign to r²SCAN+rVV10."}, {"quantity": "reaction energy with the by-product in the gas, from the reactants apart", "eV": {"r²SCAN+rVV10": -0.79, "optB88-vdW": -0.86, "rev-vdW-DF2": -0.66, "RPBE": 0.74}, "agreement": "The slab's 3 methods with dispersion agree on the sign, and span 0.20 eV, or 25% of r²SCAN+rVV10's value. RPBE, without dispersion, has the opposite sign to r²SCAN+rVV10."}, {"quantity": "desorption energy of the by-product, which includes the surface's relaxation afterwards, with no barrier searched for", "eV": {"r²SCAN+rVV10": 0.63, "optB88-vdW": 0.66, "rev-vdW-DF2": 0.6, "RPBE": 0.19}, "agreement": "The slab's 3 methods with dispersion agree on the sign, and span 0.06 eV, or 10% of r²SCAN+rVV10's value. RPBE, without dispersion, has the same sign as r²SCAN+rVV10."}], "notes": ["Where two minima follow each other on the path, the saddle between them wasn't located. They can differ in conformation or in bonding."], "states": [{"state": "the path's start", "is": "a minimum", "energy_eV": -0.56, "lengths_Å": {"H94–Cl124": 2.01, "Hf113–O93": 3.73, "O93–H94": 0.99, "Hf113–Cl124": 2.5}, "bonded_neighbours_Å": {"O93": "H94 0.99, Ti79 2.08, Ti83 2.10, Ti82 2.12", "H94": "O93 0.99", "Hf113": "O99 2.15, Cl126 2.42, Cl124 2.50, Cl125 2.51, C118 2.51, C114 2.51, C116 2.55, C117 2.55, C115 2.56", "Cl124": "Hf113 2.50"}, "bader_charges_e": {"O93": -1.34, "H94": 0.62, "Hf113": 2.42, "Cl124": -0.66, "sum over the atoms from the gas": 0.01}, "work_function_eV": 4.64, "dipole_e_Å": 0.66, "other_bonds_since_the_reactants": "O99–Hf113 formed"}, {"state": "saddle 1", "is": "a saddle", "energy_eV": -0.09, "lengths_Å": {"H94–Cl124": 1.49, "Hf113–O93": 3.86, "O93–H94": 1.25, "Hf113–Cl124": 3.49}, "angles_deg": {"O93–H94–Cl124": 171, "Hf113–Cl124–H94": 76, "H94–O93–Hf113": 61, "Cl124–Hf113–O93": 43}, "imaginary_wavenumber_per_cm": 124, "bonded_neighbours_Å": {"O93": "H94 1.25, Ti79 2.02, Ti83 2.04, Ti82 2.06", "H94": "O93 1.25, Cl124 1.49", "Hf113": "O99 2.06, Cl126 2.36, Cl125 2.37, C114 2.45, C115 2.48, C118 2.52, C116 2.55, C117 2.57", "Cl124": "H94 1.49"}, "bader_charges_e": {"O93": -1.29, "H94": 0.52, "Hf113": 2.4, "Cl124": -0.61}, "work_function_eV": 4.38, "dipole_e_Å": 0.79, "other_bonds_since_the_reactants": "O99–Hf113 formed"}, {"state": "intermediate 1", "is": "a minimum", "energy_eV": -0.82, "lengths_Å": {"H94–Cl124": 1.78, "Hf113–O93": 3.73, "O93–H94": 3.39, "Hf113–Cl124": 4.77}, "bonded_neighbours_Å": {"O93": "Ti82 1.94, Ti79 1.96, Ti83 2.00", "H94": "O90 1.06", "Hf113": "O99 2.05, Cl125 2.32, Cl126 2.37, C118 2.45, C114 2.47, C115 2.48, C117 2.48, C116 2.50", "Cl124": "none"}, "bader_charges_e": {"O93": -1.23, "H94": 0.6, "Hf113": 2.38, "Cl124": -0.68}, "work_function_eV": 4.61, "dipole_e_Å": 0.67, "other_bonds_since_the_reactants": "O90–H94 and O99–Hf113 formed"}, {"state": "intermediate 2", "is": "a minimum", "energy_eV": -0.78, "lengths_Å": {"H94–Cl124": 1.37, "Hf113–O93": 3.62, "O93–H94": 3.56, "Hf113–Cl124": 5.31}, "other_bonds_since_the_reactants": "O99–Hf113 formed"}, {"state": "saddle 2", "is": "a saddle", "energy_eV": -0.71, "lengths_Å": {"H94–Cl124": 1.34, "Hf113–O93": 3.09, "O93–H94": 3.68, "Hf113–Cl124": 5.96}, "angles_deg": {"O93–H94–Cl124": 132, "Hf113–Cl124–H94": 67, "H94–O93–Hf113": 111, "Cl124–Hf113–O93": 51}, "imaginary_wavenumber_per_cm": 24, "bonded_neighbours_Å": {"O93": "Ti82 1.97, Ti83 1.99, Ti79 2.00", "H94": "Cl124 1.34", "Hf113": "O99 2.05, Cl126 2.38, Cl125 2.38, C114 2.45, C115 2.45, C118 2.50, C116 2.53, C117 2.55", "Cl124": "H94 1.34"}, "bader_charges_e": {"O93": -1.26, "H94": 0.42, "Hf113": 2.4, "Cl124": -0.47}, "work_function_eV": 4.32, "dipole_e_Å": 0.82, "other_bonds_since_the_reactants": "O99–Hf113 formed"}, {"state": "the path's end", "is": "a minimum", "energy_eV": -1.18, "lengths_Å": {"H94–Cl124": 1.31, "Hf113–O93": 2.25, "O93–H94": 4.24, "Hf113–Cl124": 5.94}, "bonded_neighbours_Å": {"O93": "Ti83 2.03, Ti82 2.05, Ti79 2.14, Hf113 2.25", "H94": "Cl124 1.31", "Hf113": "O93 2.25, O98 2.31, O99 2.32, Cl125 2.41, Cl126 2.50, C114 2.49, C118 2.49, C117 2.50, C115 2.50, C116 2.52", "Cl124": "H94 1.31"}, "bader_charges_e": {"O93": -1.33, "H94": 0.36, "Hf113": 2.44, "Cl124": -0.36}, "work_function_eV": 4.84, "dipole_e_Å": 0.56, "other_bonds_since_the_reactants": "O98–Hf113 and O99–Hf113 formed"}, {"state": "the surface after the step", "is": "a minimum", "lengths_Å": {"Hf113–O93": 2.22}, "bonded_neighbours_Å": {"O93": "Ti83 2.03, Ti82 2.06, Ti79 2.14, Hf113 2.22", "Hf113": "O93 2.22, O99 2.31, O98 2.31, Cl125 2.44, Cl126 2.50, C117 2.50, C118 2.50, C115 2.51, C114 2.51, C116 2.52"}, "bader_charges_e": {"O93": -1.33, "Hf113": 2.45}, "work_function_eV": 4.65, "dipole_e_Å": 0.66, "other_bonds_since_the_reactants": "O98–Hf113 and O99–Hf113 formed"}, {"state": "the leaving gas", "is": "a molecule of HCl", "lengths_Å": {"H94–Cl124": 1.28}, "bonded_neighbours_Å": {"H94": "Cl124 1.28", "Cl124": "H94 1.28"}, "bader_charges_e": {"H94": 0.29, "Cl124": -0.29}, "homo_lumo_gap_eV": {"r²SCAN+rVV10": 7.77}}, {"state": "the products together on the surface", "bonded_neighbours_Å": {"O93": "Ti83 2.03, Ti82 2.07, Ti79 2.14, Hf113 2.21", "H94": "Cl124 1.33", "Hf113": "O93 2.21, O98 2.25, O99 2.30, C117 2.49, C118 2.49, C115 2.51, C114 2.51, C116 2.51, Cl126 2.50, Cl125 2.51", "Cl124": "H94 1.33"}, "bader_charges_e": {"O93": -1.33, "H94": 0.38, "Hf113": 2.46, "Cl124": -0.4}, "work_function_eV": 4.76, "dipole_e_Å": 0.6}], "vibrations_at_its_top": {"method": "r²SCAN+rVV10, harmonic, with imaginary wavenumbers written as negative", "moving_atoms": "C5H6Cl3HfO", "zero_point_energy_less_the_reactants_eV": -0.12, "wavenumbers_per_cm": [3262, 3242, 3230, 3220, 3217, 1471, 1461, 1395, 1386, 1279, 1152, 1089, 1087, 1053, 1034, 1029, 977, 950, 932, 862, 861, 855, 848, 836, 703, 624, 617, 511, 350, 341, 333, 325, 306, 271, 251, 209, 182, 160, 145, 112, 110, 99, 88, 78, 44, 34, 23, -101]}, "positions_Å": {"saddle 1": "Ti79 0.83 7.47 14.29; Ti82 3.48 5.93 14.25; Ti83 3.43 8.98 14.26; O93 2.58 7.45 15.31; H94 2.75 7.00 16.46; Hf113 5.12 9.21 17.62; C114 2.77 9.54 18.22; C115 3.39 8.98 19.37; C116 4.27 9.94 19.90; C117 4.19 11.10 19.10; C118 3.27 10.86 18.07; H119 2.04 9.05 17.59; H120 3.23 7.98 19.75; H121 4.93 9.80 20.75; H122 4.77 12.00 19.24; H123 2.98 11.55 17.29; Cl124 3.16 6.34 17.74; Cl125 6.90 10.75 17.88; Cl126 6.44 7.40 18.36", "the surface after the step": "Ti79 0.88 7.47 14.31; Ti82 3.44 5.94 14.24; Ti83 3.43 9.01 14.22; O93 2.73 7.50 15.39; Hf113 4.25 7.52 17.01; C114 2.36 6.08 17.83; C115 3.53 5.28 17.90; C116 4.38 5.84 18.89; C117 3.75 6.99 19.40; C118 2.50 7.13 18.75; H119 1.53 5.92 17.16; H120 3.72 4.41 17.31; H121 5.36 5.48 19.16; H122 4.16 7.67 20.13; H123 1.79 7.93 18.90; Cl125 3.85 9.77 17.85; Cl126 6.59 7.68 17.90"}, "notes_on_the_results": {"doubts": ["By intermediate 1, O90–H94 formed too.", "Another proposed path, which might be lower, came to nothing in DFT. It reacted in another way first."]}}, {"sort": "exchange of its C₅H₅ with the face's O–H", "equation": "O–H* + HfCpCl₃ → O–HfCl₃* + CpH", "reacting_bonds": {"where_the_path's_search_began": "at an OH bonded to three Ti, with that group's own hydrogen, from a start that also touches an O atom bonded to three Ti", "bonds_to_form": ["H86–C114", "Hf113–O85"], "bonds_to_break": ["O85–H86"], "pairs_that_the_search_drew_together": ["Hf113–O91"], "bonds_free_to_break_or_stay": ["Hf113–C114", "Hf113–C115", "Hf113–C116", "Hf113–C117", "Hf113–C118"]}, "outcome": "One saddle was found on the path. The product has a lower form, which DFT relaxed from another start, and the way to it wasn't calculated.", "values": [{"quantity": "barrier, from the bound molecule to the highest saddle", "eV": {"r²SCAN+rVV10": 1.07, "optB88-vdW": 0.96, "rev-vdW-DF2": 1.02, "RPBE": 1.7}, "agreement": "The slab's 3 methods with dispersion span 0.11 eV, or 10% of r²SCAN+rVV10's value."}, {"quantity": "energy of the highest saddle, from the reactants apart", "eV": {"r²SCAN+rVV10": 0.14, "optB88-vdW": -0.06, "rev-vdW-DF2": 0.21, "RPBE": 1.77}, "agreement": "The slab's 3 methods with dispersion disagree on the sign, and span 0.27 eV, or 193% of r²SCAN+rVV10's value. RPBE, without dispersion, has the same sign as r²SCAN+rVV10."}, {"quantity": "reaction energy with all the products on the surface, from the reactants apart", "eV": {"r²SCAN+rVV10": -1.46, "optB88-vdW": -1.68, "rev-vdW-DF2": -1.33, "RPBE": -0.06}, "agreement": "The slab's 3 methods with dispersion agree on the sign, and span 0.35 eV, or 24% of r²SCAN+rVV10's value. RPBE, without dispersion, has the same sign as r²SCAN+rVV10."}, {"quantity": "reaction energy with the by-product in the gas, from the reactants apart", "eV": {"r²SCAN+rVV10": -1.06, "optB88-vdW": -1.19, "rev-vdW-DF2": -0.98, "RPBE": -0.29}, "agreement": "The slab's 3 methods with dispersion agree on the sign, and span 0.21 eV, or 20% of r²SCAN+rVV10's value. RPBE, without dispersion, has the same sign as r²SCAN+rVV10."}, {"quantity": "the same, with the product in its settled form", "eV": {"r²SCAN+rVV10": -1.19, "optB88-vdW": -1.31, "rev-vdW-DF2": -1.11, "RPBE": -0.38}, "agreement": "The slab's 3 methods with dispersion agree on the sign, and span 0.20 eV, or 17% of r²SCAN+rVV10's value. RPBE, without dispersion, has the same sign as r²SCAN+rVV10."}, {"quantity": "desorption energy of the by-product, which includes the surface's relaxation afterwards, with no barrier searched for", "eV": {"r²SCAN+rVV10": 0.4, "optB88-vdW": 0.5, "rev-vdW-DF2": 0.35, "RPBE": -0.23}, "agreement": "The slab's 3 methods with dispersion agree on the sign, and span 0.15 eV, or 38% of r²SCAN+rVV10's value. RPBE, without dispersion, has the opposite sign to r²SCAN+rVV10."}], "notes": ["Where two minima follow each other on the path, the saddle between them wasn't located. They can differ in conformation or in bonding."], "states": [{"state": "the saddle", "is": "a saddle", "energy_eV": 0.14, "lengths_Å": {"H86–C114": 1.47, "Hf113–O85": 3.69, "O85–H86": 1.19, "Hf113–O91": 2.0, "Hf113–C114": 3.34, "Hf113–C115": 3.93, "Hf113–C116": 3.62, "Hf113–C117": 2.74, "Hf113–C118": 2.48}, "angles_deg": {"O85–H86–C114": 162, "Hf113–C114–H86": 72, "H86–O85–Hf113": 58, "C114–Hf113–O85": 43, "C115–Hf113–O85": 56, "C116–Hf113–O85": 76, "C117–Hf113–O85": 86, "C118–Hf113–O85": 63}, "imaginary_wavenumber_per_cm": 1027, "bonded_neighbours_Å": {"O85": "H86 1.19, Ti76 2.06, Ti77 2.07, Ti73 2.07", "H86": "O85 1.19", "O91": "Hf113 2.00, Ti79 2.16, Ti80 2.16, Ti77 2.16", "Hf113": "O91 2.00, Cl124 2.34, Cl126 2.41, Cl125 2.45, C118 2.48, C117 2.74", "C114": "H119 1.09, C115 1.42, C118 1.45", "C115": "H120 1.08, C116 1.39, C114 1.42", "C116": "H121 1.08, C115 1.39, C117 1.41", "C117": "H122 1.08, C116 1.41, C118 1.41, Hf113 2.74", "C118": "H123 1.08, C117 1.41, C114 1.45, Hf113 2.48"}, "bader_charges_e": {"O85": -1.28, "H86": 0.48, "O91": -1.36, "Hf113": 2.46, "C114": -0.2, "C115": -0.02, "C116": -0.01, "C117": -0.15, "C118": -0.3}, "work_function_eV": 4.82, "dipole_e_Å": 0.57}, {"state": "the path's end", "is": "a minimum", "energy_eV": -1.46, "lengths_Å": {"H86–C114": 1.1, "Hf113–O85": 2.19, "O85–H86": 4.23, "Hf113–O91": 2.24, "Hf113–C114": 5.38, "Hf113–C115": 6.24, "Hf113–C116": 6.27, "Hf113–C117": 5.45, "Hf113–C118": 4.85}, "bonded_neighbours_Å": {"O85": "Ti77 2.05, Ti76 2.06, Ti73 2.12, Hf113 2.19", "H86": "C114 1.10", "O91": "Ti79 2.04, Ti77 2.05, Ti80 2.07, Hf113 2.24", "Hf113": "O85 2.19, O91 2.24, O90 2.24, Cl124 2.34, Cl125 2.35, Cl126 2.41", "C114": "H119 1.10, H86 1.10, C115 1.50, C118 1.50", "C115": "H120 1.08, C116 1.35, C114 1.50", "C116": "H121 1.08, C115 1.35, C117 1.46", "C117": "H122 1.08, C118 1.35, C116 1.46", "C118": "H123 1.08, C117 1.35, C114 1.50"}, "bader_charges_e": {"O85": -1.33, "H86": 0.02, "O91": -1.33, "Hf113": 2.56, "C114": 0.01, "C115": -0.05, "C116": -0.03, "C117": -0.02, "C118": -0.05}, "work_function_eV": 5.39, "dipole_e_Å": 0.28, "other_bonds_since_the_reactants": "O90–Hf113 formed"}, {"state": "the surface after the step", "is": "a minimum", "lengths_Å": {"Hf113–O85": 2.18, "Hf113–O91": 2.24}, "bonded_neighbours_Å": {"O85": "Ti77 2.05, Ti76 2.06, Ti73 2.12, Hf113 2.18", "O91": "Ti79 2.04, Ti77 2.05, Ti80 2.07, Hf113 2.24", "Hf113": "O85 2.18, O90 2.24, O91 2.24, Cl124 2.34, Cl125 2.34, Cl126 2.42"}, "bader_charges_e": {"O85": -1.33, "O91": -1.33, "Hf113": 2.56}, "work_function_eV": 5.57, "dipole_e_Å": 0.18, "other_bonds_since_the_reactants": "O90–Hf113 formed"}, {"state": "the settled product", "bonded_neighbours_Å": {"O85": "Ti76 2.06, Ti73 2.06, Ti77 2.11, Hf113 2.17", "O91": "Ti79 1.94, Ti77 1.96, Ti80 1.97", "Hf113": "O100 2.17, O85 2.17, O98 2.24, Cl125 2.34, Cl126 2.41, Cl124 2.41"}, "bader_charges_e": {"O85": -1.34, "O91": -1.2, "Hf113": 2.57}, "work_function_eV": 5.55, "dipole_e_Å": 0.19}]}], "rates": {"about": "Rates are by transition-state theory, from each named method's energies on r²SCAN+rVV10's structures, with a value for each temperature. The spread is the range of the methods' logarithms. rev-vdW-DF2 and optB88-vdW are close kin, so their agreement shows little. Gases are ideal, with their translation, rigid rotation, symmetry number and spin. Calculated vibrations are r²SCAN+rVV10's harmonic ones, of the whole molecule and of the surface's light atoms that it engages. A small imaginary one counts as real, and any under 50 cm⁻¹ is raised to that. Estimated vibrations come from a rule of ours, which turns a gas's rigid motions into soft vibrations and is fitted to calculated ones, so their prefactors are only typical ones. On 919 calculated states, most of them outside that fit, it misses the free energy's thermal part by 12% on average (about 13-fold in a rate at 280 °C), and by far more with bulky ligands, so it's shifted to match a like calculated state where there is one. Every site is taken to cover 0.2 nm², to match the calculated one, to ignore its neighbours and to trap each molecule that strikes it while it's empty. Desorption follows from that by detailed balance. “At once” marks a constant over kT/h, about 10¹³ s⁻¹, where this theory fails and no spread is given. A reaction's rate is how fast an unreacted site is converted for good, if that were its only reaction. A product can fall back until its by-product leaves, or until a further step uses it up, which is assumed to take a second. Only the time that a site spends unreacted is counted, so a rate can exceed that step's. The rate includes the wait for a molecule, so it can't exceed the collisions, and methods that all reach that limit may still differ on the barrier. Tunnelling, other conformers and a weakly bound molecule's free gliding are left out, so the spread isn't the whole error. These are single steps on an ideal face, and not rates of growth.", "celsius": [150, 250, 350, 450], "gas_pressure_Pa": 10, "log10_collisions_with_a_site_per_second": [4.1, 4.1, 4.1, 4.0], "the_whole_molecule": {"vibrations": "calculated", "entropy_of_adsorption_J_per_mol_K_at_250_C_and_1_bar": -190, "desorption": {"log10_prefactor_per_second_at_250_C": 17.8, "arrhenius_activation_energy_eV_at_250_C": {"r²SCAN+rVV10": 0.81, "rev-vdW-DF2": 0.7, "optB88-vdW": 0.9}, "log10_rate_constant_per_second": {"r²SCAN+rVV10": [8.1, 10.0, 11.2, 12.1], "rev-vdW-DF2": [9.4, 11.0, 12.1, 12.9], "optB88-vdW": [7.0, 9.1, 10.5, 11.5], "spread": [2.4, 1.9, 1.6, 1.4]}}, "log10_share_of_sites_taken_if_it_did_not_react": {"r²SCAN+rVV10": [-4.0, -5.9, -7.2, -8.1], "rev-vdW-DF2": [-5.3, -6.9, -8.1, -8.8], "optB88-vdW": [-2.9, -5.0, -6.4, -7.4], "spread": [2.4, 1.9, 1.7, 1.4]}}, "reactions": [{"equation": "O–H* + HfCpCl₃ → O–Hf(C₅H₅)Cl₂* + HCl", "vibrations": "calculated", "over_its_transition_state_from_the_bound_molecule": {"log10_prefactor_per_second_at_250_C": 11.8, "arrhenius_activation_energy_eV_at_250_C": {"r²SCAN+rVV10": 0.7, "rev-vdW-DF2": 0.73, "optB88-vdW": 0.68}, "log10_rate_constant_per_second": {"r²SCAN+rVV10": [3.5, 5.1, 6.2, 7.0], "rev-vdW-DF2": [3.1, 4.8, 5.9, 6.7], "optB88-vdW": [3.7, 5.2, 6.3, 7.1], "spread": [0.6, 0.4, 0.4, 0.4]}}, "log10_reverse_rate_constant_per_second": {"r²SCAN+rVV10": [-3.1, -0.1, 1.9, 3.4], "rev-vdW-DF2": [-2.9, 0.0, 2.1, 3.5], "optB88-vdW": [-3.0, 0.0, 2.0, 3.5], "spread": [0.2, 0.1, 0.2, 0.1]}, "desorption_of_its_by_product": {"log10_prefactor_per_second_at_250_C": 15.4, "arrhenius_activation_energy_eV_at_250_C": {"r²SCAN+rVV10": 0.57, "rev-vdW-DF2": 0.54, "optB88-vdW": 0.6}, "log10_rate_constant_per_second": {"r²SCAN+rVV10": [8.5, 9.8, 10.7, 11.3], "rev-vdW-DF2": [8.9, 10.1, 10.9, 11.5], "optB88-vdW": [8.2, 9.6, 10.5, 11.1], "spread": [0.7, 0.5, 0.4, 0.4]}}, "log10_chance_that_a_colliding_molecule_reacts_before_it_leaves": {"r²SCAN+rVV10": [-4.6, -4.9, -5.1, -5.1], "rev-vdW-DF2": [-6.3, -6.3, -6.2, -6.1], "optB88-vdW": [-3.4, -3.9, -4.2, -4.4], "spread": [2.9, 2.4, 2.0, 1.7]}, "log10_rate_per_site_per_second_if_it_were_the_only_reaction": {"r²SCAN+rVV10": [-0.5, -0.8, -1.0, -1.1], "rev-vdW-DF2": [-2.2, -2.2, -2.2, -2.1], "optB88-vdW": [0.8, 0.2, -0.2, -0.4], "spread": [3.0, 2.4, 2.0, 1.7]}}, {"equation": "O–H* + HfCpCl₃ → O–HfCl₃* + CpH", "vibrations": "calculated and estimated", "over_its_transition_state_from_the_bound_molecule": {"log10_prefactor_per_second_at_250_C": 12.0, "log10_rate_constant_per_second": {"r²SCAN+rVV10": [1.6, 3.6, 4.9, 5.9], "rev-vdW-DF2": [2.1, 4.0, 5.3, 6.2], "optB88-vdW": [2.9, 4.6, 5.8, 6.7], "spread": [1.3, 1.0, 0.9, 0.8]}}, "log10_rate_per_site_per_second_if_it_were_the_only_reaction": {"r²SCAN+rVV10": [-2.4, -2.3, -2.2, -2.2], "rev-vdW-DF2": [-3.1, -2.9, -2.8, -2.6], "optB88-vdW": [0.0, -0.4, -0.6, -0.8], "spread": [3.1, 2.5, 2.2, 1.8]}}]}, "run_times": ["placing of the adsorbate's starts, by geometry alone: 3 s on 4 vCPUs (Intel Xeon).", "relaxations with a learned potential, and not DFT, 2 runs (126 atoms): 3 to 32 s each on one shared H100.", "anneals by molecular dynamics, and relaxations with a learned potential, and not DFT, 3 runs (115 to 126 atoms): 28 to 87 s each on one shared H100.", "search for poses with the learned potential PET-MAD-S 1.6.0 and D3 (126 atoms): 1,073 s on 16 vCPUs (AMD EPYC).", "r²SCAN+rVV10 relaxation, with the learned potential PET-MAD choosing the steps, 14 runs (112 to 126 atoms): 148 to 720 s each on 16 vCPUs (AMD EPYC, Intel Xeon).", "r²SCAN+rVV10 single point, with a search for lower electronic states, 19 runs (112 to 126 atoms): 507 to 2,444 s each on 16 vCPUs (AMD EPYC, Intel Xeon).", "r²SCAN+rVV10 relaxation of a molecule in the DFT code, with the learned potential PET-MAD choosing the steps, 3 runs (2 to 14 atoms): 12 to 64 s each on 8 vCPUs (AMD EPYC, Intel Xeon).", "r²SCAN+rVV10 single point of a molecule in the DFT code, with a search for lower electronic states, 3 runs (2 to 14 atoms): 13 to 72 s each on 8 vCPUs (AMD EPYC, Intel Xeon).", "search for the step's paths with the learned potential PET-MAD and D3(BJ), 2 runs (126 atoms): 2,617 to 2,911 s each on 32 vCPUs (AMD EPYC, Intel Xeon).", "r²SCAN+rVV10 search for saddles and their ends in the DFT code, with the learned potential PET-MAD choosing the steps, 2 runs (126 atoms): 9,354 to 27,546 s each on 32 vCPUs (Intel Xeon).", "r²SCAN+rVV10 search for saddles and their ends in the DFT code, with the learned potential PET-MAD choosing the steps, 2 runs (126 atoms): 598 to 3,158 s each on 16 vCPUs (AMD EPYC).", "rev-vdW-DF2 single point of a molecule in the DFT code, with a search for lower electronic states, 3 runs (2 to 14 atoms): 12 to 131 s each on 8 vCPUs (AMD EPYC, Intel Xeon).", "optB88-vdW single point of a molecule in the DFT code, with a search for lower electronic states, 3 runs (2 to 14 atoms): 12 to 129 s each on 8 vCPUs (AMD EPYC, Intel Xeon).", "RPBE single point of a molecule in the DFT code, with a search for lower electronic states, 3 runs (2 to 14 atoms): 7 to 38 s each on 8 vCPUs (AMD EPYC, Intel Xeon).", "rev-vdW-DF2 single point, with a search for lower electronic states, 4 runs (112 to 126 atoms): 263 to 3,371 s each on 16 vCPUs (AMD EPYC, Intel Xeon).", "optB88-vdW single point, with a search for lower electronic states, 4 runs (112 to 126 atoms): 258 to 822 s each on 16 vCPUs (AMD EPYC, Intel Xeon).", "RPBE single point, with a search for lower electronic states, 4 runs (112 to 126 atoms): 255 to 456 s each on 16 vCPUs (AMD EPYC, Intel Xeon).", "rev-vdW-DF2 single points on 4 structures in the DFT code, with a search for lower electronic states (126 atoms): 1,743 s on 16 vCPUs (AMD EPYC).", "optB88-vdW single points on 4 structures in the DFT code, with a search for lower electronic states (126 atoms): 1,367 s on 16 vCPUs (AMD EPYC).", "RPBE single points on 4 structures in the DFT code, with a search for lower electronic states (126 atoms): 1,555 s on 16 vCPUs (AMD EPYC).", "rev-vdW-DF2 single points on 6 structures in the DFT code, with a search for lower electronic states (126 atoms): 7,983 s on 16 vCPUs (Intel Xeon).", "optB88-vdW single points on 6 structures in the DFT code, with a search for lower electronic states (126 atoms): 3,165 s on 16 vCPUs (AMD EPYC).", "RPBE single points on 6 structures in the DFT code, with a search for lower electronic states (126 atoms): 6,950 s on 16 vCPUs (Intel Xeon).", "r²SCAN+rVV10 force constants by finite differences in the DFT code, 31 runs (112 to 126 atoms): 1,062 to 5,469 s each on 16 vCPUs (AMD EPYC, Intel Xeon).", "r²SCAN+rVV10 force constants by finite differences in the DFT code, 2 runs (2 to 14 atoms): 25 to 839 s each on 8 vCPUs (AMD EPYC, Intel Xeon)."]}